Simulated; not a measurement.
{"formula": "Nb2AlC", "space_group": "P6_3/mmc", "property": "lattice thermal conductivity", "of": {"temperature_K": 300}, "method": {"name": "the phonons' Boltzmann equation with three-phonon, four-phonon and isotope scattering but none by electrons, and wave-like tunnelling between branches, on forces from r²SCAN", "program": "The DFT code, phono3py 4.13 and FourPhonon 1.3, with our own scripts for the force constants", "known_error": "In our test on six metals, against the lattice's part in published calculations that have the electrons' scattering, three came within 15% and three were about 2 to 4 times too high, and four carbides and nitrides that we checked for their high values were 4 to 9 times too high."}, "notes": ["The crystal is taken as perfectly ordered, and any mixing of its elements on one kind of site, as in a solid solution, would usually lower the conductivity, and greatly if their masses differ widely.", "The conductivity is a mean over directions, for the perfect lattice as it is at 0 K, whether or not that survives to this temperature.", "The force constants were fitted to the forces in 78 randomly displaced supercells, without the long-range forces of Born charges, which need a gap.", "In r²SCAN the crystal has no gap, or one of under 0.1 eV. Heat that electrons carry, which is most of a good metal's, is left out, and so is their scattering of phonons. In our test, InAs, InSb and black phosphorus, whose calculated gaps are under 0.1 eV, came within 13% of their measured conductivities. Cu, TiC and θ-TaN came within 15% of the lattice's part in published calculations that have that scattering, but W was 4 times as high. Al was about 2 to 3.5 times as high as published even without it.", "The strongest bonds set the cubic forces' share, which says little of a loosely held atom.", "The carriers' medians are weighted by the heat that each mode carries, and that of the free path needn't be the product of the other two. These medians follow whichever modes still carry the heat, so more scattering can raise them.", "Branches are counted from the lowest at each wavevector.", "The phonons' mesh has 1,805 wavevectors, and a listed mode's share of the heat is that of all its equivalent wavevectors together. The modes nearest Γ also stand for the longer waves that the mesh misses, so their shares, and those of the lowest frequencies, depend on the mesh.", "The grains' walls are taken to scatter every phonon.", "The heat capacity and the diffusivity too are the vibrations' alone.", "The supercells' electrons are smeared by 0.2 eV, which weakens any anomaly that comes from the Fermi surface.", "Wavevectors q are in the reciprocal axes of the conventional cell."], "caution": "Some of these results are doubtful; see the notes after them.", "values": {"conductivity_W_per_m_K": 42, "conductivity_by_axis_W_per_m_K": {"a": 50, "b": 50, "c": 27}, "isotopically_pure_conductivity_W_per_m_K": 42, "conductivity_in_100_nm_grains_W_per_m_K": 24, "lattice_thermal_diffusivity_mm2_per_s": 18, "isochoric_heat_capacity_MJ_per_m3_K": 2.3, "heat_carriers": {"median_free_path_nm": 62, "median_speed_km_per_s": 2.9, "median_lifetime_ps": 23, "percent_of_heat_capacity_that_carries_half_the_heat": 6.6}, "frequency_below_which_heat_is_carried_cm-1": {"50%": 158, "90%": 231}, "percent_of_heat_by_frequency_cm-1": {"0 to 50": 12, "50 to 75": 7, "75 to 100": 9, "100 to 125": 9, "125 to 150": 8, "150 to 175": 14, "175 to 200": 14, "200 to 225": 14, "225 to 250": 9, "over 250": 4}, "percent_of_heat_by_branch": {"1": 11, "2": 10, "3": 15, "4": 8, "5": 11, "6": 8, "7 to 24": 36}, "modes_that_carry_the_most_heat": [{"branch": 3, "at": "q = (1/19, 0, 0)", "equivalent_wavevectors": 6, "frequency_cm-1": 46, "speed_km_per_s": 6.9, "lifetime_ps": 94, "percent_of_heat": 2.5}, {"branch": 1, "at": "q = (1/19, 0, 1/5)", "equivalent_wavevectors": 12, "frequency_cm-1": 33, "speed_km_per_s": 4.0, "lifetime_ps": 120, "percent_of_heat": 1.7}, {"branch": 3, "at": "q = (1/19, 0, 1/5)", "equivalent_wavevectors": 12, "frequency_cm-1": 59, "speed_km_per_s": 7.0, "lifetime_ps": 37, "percent_of_heat": 1.6}, {"branch": 2, "at": "q = (1/19, 0, 1/5)", "equivalent_wavevectors": 12, "frequency_cm-1": 36, "speed_km_per_s": 4.4, "lifetime_ps": 77, "percent_of_heat": 1.3}, {"branch": 2, "at": "q = (1/19, 0, 0)", "equivalent_wavevectors": 6, "frequency_cm-1": 31, "speed_km_per_s": 4.7, "lifetime_ps": 100, "percent_of_heat": 1.3}, {"branch": 1, "at": "q = (1/19, 0, 0)", "equivalent_wavevectors": 6, "frequency_cm-1": 28, "speed_km_per_s": 4.2, "lifetime_ps": 120, "percent_of_heat": 1.2}, {"branch": 3, "at": "q = (0, 0, 1/5)", "equivalent_wavevectors": 2, "frequency_cm-1": 33, "speed_km_per_s": 6.9, "lifetime_ps": 180, "percent_of_heat": 1.1}, {"branch": 5, "at": "q = (2/19, 1/19, 1/5)", "equivalent_wavevectors": 24, "frequency_cm-1": 119, "speed_km_per_s": 5.6, "lifetime_ps": 24, "percent_of_heat": 1.0}], "heat_capacity_weighted_anharmonic_linewidth_percent_of_frequency": 0.26, "cubic_forces_at_classical_thermal_displacements_percent_of_harmonic": 12, "four_phonon_percent_of_heat_carrying_phonons_scattering": 13, "tunnelling_percent_of_conductivity": 0}, "measured": ["Measured: thermal conductivity 23 W/(m K) (298 K).", "Measured: thermal conductivity 10 W/(m K) (298 K, lattice part, Wiedemann-Franz electronic part subtracted).", "Measured: thermal conductivity 20 W/(m K) (211 MAX phase, 298 K).", "Measured: thermal conductivity 29 W/(m K) (298 K).", "Measured: thermal conductivity 10 W/(m K) (298 K, lattice part)."], "structure": {"cell": {"a": 3.104, "c": 13.956}, "sites": [["Nb", "4f", "1/3", "2/3", 0.5894], ["Al", "2c", "1/3", "2/3", 0.25], ["C", "2a", 0, 0, 0]], "relaxed_in": "r²SCAN", "starting_structure": "a calculated one from the Materials Project"}, "ground_state": {"method": "r²SCAN", "program": "dft", "energy_above_hull_meV_per_atom": 1, "magnetic_order": "none"}, "notes_on_the_results": {"notes": ["Its phonons live so long that scattering by electrons, which is left out, may well dominate. So the conductivity may be several times too high, and fall too fast with temperature.", "The conductivity would be 20% higher without four-phonon scattering, and 6% lower in the relaxation-time approximation.", "Our own correction for the longest sound waves, which phono3py's mesh samples poorly, gives 5% of the conductivity.", "A separate calculation of its harmonic spectrum, by frozen waves, found no imaginary mode at its own wavevectors."]}, "run_times": {"this_property": ["Drawing of randomly displaced supercells: 1 s on 4 vCPUs (AMD EPYC).", "r²SCAN single point, 82 runs: from 7 s (24 atoms, 48 k-points) to 82 s (40 atoms, 105 k-points) on 16 vCPUs, summing to 34 min.", "phono3py and FourPhonon, phonon Boltzmann transport with three-phonon scattering and randomly sampled four-phonon processes, after a fit of force constants to given forces (8 atoms, 1,805 three-phonon q-points): 3.4 min on 16 vCPUs (AMD EPYC).", "Together these used 9.9 vCPU-hours."]}}